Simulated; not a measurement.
{"material": "amorphous Al₀.₇Ta₀.₃O₁.₅₄N₀.₁₇ on GaN", "family": "amorphous insulators on GaN and silicon carbide", "design": {"channel": "GaN", "host": "Al", "guest": "Ta", "share": 0.3, "nitrogen": 0.1}, "what": "one cell of amorphous Al₀.₇Ta₀.₃O₁.₅₄N₀.₁₇", "formula": "Al30Ta13N7O67", "method": "Quenched from the melt with the learned potential PET-MAD, which also gave the vibrations, and relaxed with its cell in r²SCAN (our DFT code). The gap with vibrations is from one snapshot, so its difference from the gap at rest is noisy. A gap is at Γ. It passes over one filled level for every 20 anions, and up to as many empty ones that are spread over fewer than ten atoms. The number of empty levels that are passed over is 2 in r²SCAN, 2 in HSE06, and in dielectric-dependent PBE0 1 at rest and 0 in the snapshot. So those four gaps may not all end on the same level. With no empty level passed over in each, and the same filled ones, the gaps would be 3.97, 4.94, 6.10 and 6.13 eV. Our DFT code is version 0.2.0, and VASP is version 6.6.1, in our patched build r10. PET-MAD gives forces in two ways, as the gradient of its energy and by a quicker direct prediction, which needn't agree with it. This cell was quenched with the gradient, and the glasses in the method's own check against measurements with the direct forces. The optical permittivity is from r²SCAN in VASP.", "check_against_measurements": {"summary": "Barriers for holes were compared with 18 photoemission values from three groups, mostly of simple oxides on GaN. A change of insulator within one group's values was 0.63 eV off, against 1.03 eV for predicting no change, but among the metal oxides alone it was hardly better than predicting no change. Barriers for electrons failed the same check (1.6 eV off, no better than no change), and oxynitrides, the interface's own dipole and the other properties are unchecked.", "properties": {"barrier for holes": {"bar": "missed, with an error in a change of 0.63 eV, where 0.5 was allowed and predicting no change gives 1.03", "least_change_taken_as_resolved": "0.65 eV"}}, "failed": {"barrier for electrons": "an error in a change of 1.63 eV, against a bar of 0.50 and 1.60 for predicting no change"}}, "known_limit": "Against 12 measured cases on GaN and SiC, ten of this method's conduction edges were within about 0.8 eV, as often high as low. MgO's was about 3 eV too low, and that of an oxide of Al and Ti 1.5 eV too high. So a change in the barrier for electrons between insulators was no better than predicting none.", "caveats": ["By our own rule, a cell is partly crystallised if its cations' strongest Bragg peak is over half a perfect crystal's. Glassy ones have 0.15 to 0.4 of it, and some lie between.", "The hybrid's gaps of these glasses can miss those of real films by about 2 eV either way. Silica's is 9.9 eV against a measured 8.9 (Afanas'ev and Stesmans, 2000), and MgO's barriers on GaN are 2.3 eV for holes and 0.1 for electrons, against a measured 1.2 and 2.8 (Supardan and colleagues, 2019)."], "quench_ps": 14.1, "partly_crystallised": false, "density_g_cm3": 4.981, "optical_permittivity_zz": 3.372, "gap_ev": {"r2scan": 4.152, "hse06": 5.144, "dielectric_dependent_pbe0": 6.229, "dielectric_dependent_pbe0_with_vibrations": 6.134}, "cations": {"Al": {"anions_around": 4.3, "median_bond_angstrom": 1.806}, "Ta": {"anions_around": 5.846, "median_bond_angstrom": 1.993}}, "largest_force_left_ev_angstrom": 0.074, "structure_from_learned_potential": {"lattice_angstrom": [[11.328, 0.0, 0.0], [0.0, 11.328, 0.0], [0.0, 0.0, 11.328]], "sites_fractional": [["O", 0.5969, 0.5405, 0.4625], ["O", 0.1293, 0.077, 0.8276], ["O", 0.2331, 0.5416, 0.4745], ["O", 0.7197, 0.4187, 0.3287], ["Al", 0.2379, 0.3857, 0.4961], ["O", 0.2036, 0.7393, 0.0244], ["O", 0.3065, 0.1602, 0.9751], ["Al", 0.5699, 0.4145, 0.3854], ["Ta", 0.7665, 0.4198, 0.8127], ["Al", 0.1483, 0.8139, 0.6314], ["O", 0.9902, 0.0863, 0.5834], ["Al", 0.7099, 0.6979, 0.883], ["Al", 0.2203, 0.8482, 0.9058], ["O", 0.9639, 0.7119, 0.919], ["Al", 0.4061, 0.205, 0.8622], ["O", 0.1134, 0.7612, 0.4774], ["Al", 0.1356, 0.3744, 0.0742], ["Ta", 0.2858, 0.9761, 0.3117], ["Al", 0.5034, 0.8517, 0.9406], ["Al", 0.6311, 0.6044, 0.5983], ["O", 0.9792, 0.4486, 0.5678], ["O", 0.014, 0.2444, 0.7291], ["O", 0.7823, 0.5628, 0.9191], ["O", 0.9833, 0.7605, 0.6436], ["Al", 0.8608, 0.1233, 0.1244], ["Al", 0.0007, 0.5451, 0.2342], ["O", 0.4402, 0.2323, 0.1968], ["N", 0.8676, 0.0889, 0.2862], ["O", 0.7557, 0.7789, 0.0174], ["O", 0.4939, 0.294, 0.4391], ["O", 0.3778, 0.1416, 0.7233], ["Al", 0.4552, 0.2366, 0.5951], ["O", 0.4826, 0.4541, 0.2609], ["Ta", 0.8008, 0.2532, 0.3141], ["Ta", 0.6915, 0.1694, 0.6205], ["N", 0.1614, 0.0821, 0.3641], ["Ta", 0.3441, 0.4687, 0.7478], ["Al", 0.0, 0.0839, 0.739], ["N", 0.3279, 0.6055, 0.8559], ["O", 0.1567, 0.2143, 0.1462], ["O", 0.2856, 0.7397, 0.6407], ["O", 0.1102, 0.2902, 0.9441], ["O", 0.7305, 0.9021, 0.2112], ["O", 0.1196, 0.8317, 0.7909], ["O", 0.8346, 0.2757, 0.1543], ["Al", 0.127, 0.8369, 0.1257], ["Ta", 0.951, 0.2961, 0.5676], ["O", 0.7859, 0.79, 0.7803], ["O", 0.1349, 0.2587, 0.5224], ["O", 0.4085, 0.3573, 0.8474], ["N", 0.718, 0.0979, 0.7698], ["O", 0.4535, 0.5694, 0.6647], ["Ta", 0.9291, 0.7147, 0.4854], ["Al", 0.4834, 0.9546, 0.4877], ["O", 0.9149, 0.9639, 0.7969], ["O", 0.1806, 0.4385, 0.7407], ["Ta", 0.1329, 0.1163, 0.9861], ["O", 0.5431, 0.8599, 0.0984], ["O", 0.6523, 0.1698, 0.3112], ["O", 0.7001, 0.3068, 0.9103], ["O", 0.5184, 0.1485, 0.9613], ["Al", 0.6711, 0.1514, 0.9189], ["Al", 0.7354, 0.5767, 0.3727], ["O", 0.5742, 0.7444, 0.6236], ["Al", 0.8974, 0.7423, 0.0633], ["O", 0.2874, 0.4228, 0.0943], ["O", 0.5528, 0.722, 0.8651], ["O", 0.5404, 0.1024, 0.5569], ["N", 0.8807, 0.8492, 0.4171], ["O", 0.3618, 0.0123, 0.1667], ["O", 0.1718, 0.9503, 0.0224], ["O", 0.9782, 0.0985, 0.0321], ["O", 0.4169, 0.0674, 0.388], ["O", 0.9413, 0.4417, 0.8489], ["Al", 0.6019, 0.822, 0.2474], ["Al", 0.9563, 0.5579, 0.9546], ["Al", 0.132, 0.0895, 0.5247], ["Ta", 0.2806, 0.5871, 0.0098], ["N", 0.2548, 0.3382, 0.3404], ["O", 0.136, 0.6195, 0.2644], ["Al", 0.5026, 0.1802, 0.3345], ["Ta", 0.2346, 0.6792, 0.3823], ["O", 0.9244, 0.5938, 0.1075], ["Al", 0.0698, 0.3611, 0.8126], ["O", 0.1124, 0.514, 0.9922], ["Al", 0.6924, 0.9194, 0.0577], ["O", 0.4454, 0.9106, 0.6353], ["O", 0.388, 0.6728, 0.3214], ["O", 0.9666, 0.2903, 0.3817], ["Al", 0.3597, 0.3664, 0.221], ["Ta", 0.7764, 0.9724, 0.3712], ["O", 0.7401, 0.0722, 0.0409], ["Al", 0.487, 0.6051, 0.2284], ["O", 0.6306, 0.6662, 0.2647], ["N", 0.3676, 0.8823, 0.8479], ["O", 0.6348, 0.9346, 0.906], ["O", 0.747, 0.0324, 0.5228], ["O", 0.3476, 0.3542, 0.6024], ["O", 0.2046, 0.9775, 0.6165], ["O", 0.7918, 0.2529, 0.4963], ["Al", 0.3373, 0.9891, 0.7133], ["O", 0.5811, 0.2878, 0.6682], ["O", 0.2053, 0.837, 0.2559], ["O", 0.9001, 0.5955, 0.3457], ["Al", 0.7544, 0.9437, 0.7968], ["O", 0.4224, 0.6213, 0.0897], ["Al", 0.4144, 0.1293, 0.083], ["Al", 0.9549, 0.8062, 0.792], ["O", 0.0508, 0.4003, 0.2029], ["O", 0.6791, 0.5255, 0.7219], ["O", 0.5941, 0.9013, 0.3838], ["Ta", 0.4354, 0.7415, 0.7142], ["O", 0.7753, 0.6445, 0.5198], ["O", 0.346, 0.8707, 0.4264], ["O", 0.979, 0.8396, 0.14], ["O", 0.8144, 0.3151, 0.6909], ["Ta", 0.1195, 0.2478, 0.3082]]}, "structure_after_r2scan": {"lattice_angstrom": [[11.32, -0.077, 0.003], [-0.077, 11.284, 0.326], [0.003, 0.326, 11.316]], "sites_fractional": [["O", 0.5975, 0.535, 0.4639], ["O", 0.1265, 0.0842, 0.8316], ["O", 0.2487, 0.5432, 0.4726], ["O", 0.72, 0.4192, 0.3297], ["Al", 0.2436, 0.3859, 0.4913], ["O", 0.2042, 0.7367, 0.0257], ["O", 0.306, 0.1628, 0.9772], ["Al", 0.5694, 0.4148, 0.384], ["Ta", 0.768, 0.4237, 0.8103], ["Al", 0.1473, 0.8089, 0.6327], ["O", 0.989, 0.0925, 0.5896], ["Al", 0.7089, 0.6968, 0.8853], ["Al", 0.2155, 0.8522, 0.9076], ["O", 0.9619, 0.7132, 0.921], ["Al", 0.4054, 0.2009, 0.8596], ["O", 0.1164, 0.7526, 0.4806], ["Al", 0.1351, 0.3735, 0.0721], ["Ta", 0.2799, 0.978, 0.3174], ["Al", 0.502, 0.8507, 0.9427], ["Al", 0.6217, 0.604, 0.5965], ["O", 0.9889, 0.4586, 0.551], ["O", 0.0101, 0.2513, 0.7296], ["O", 0.7822, 0.5609, 0.9202], ["O", 0.9833, 0.7551, 0.6465], ["Al", 0.8582, 0.1237, 0.1277], ["Al", 0.0044, 0.5473, 0.2378], ["O", 0.4421, 0.2335, 0.1951], ["N", 0.8648, 0.0904, 0.2911], ["O", 0.7542, 0.7763, 0.0193], ["O", 0.4904, 0.2906, 0.4359], ["O", 0.3795, 0.1381, 0.7234], ["Al", 0.4551, 0.2334, 0.5939], ["O", 0.4823, 0.4583, 0.2589], ["Ta", 0.8015, 0.2556, 0.3112], ["Ta", 0.6898, 0.1623, 0.6142], ["N", 0.1581, 0.0834, 0.3687], ["Ta", 0.3438, 0.4677, 0.7405], ["Al", 0.9965, 0.0897, 0.7443], ["N", 0.3334, 0.6001, 0.85], ["O", 0.1554, 0.2165, 0.1489], ["O", 0.2837, 0.7364, 0.6488], ["O", 0.1085, 0.2927, 0.9435], ["O", 0.7275, 0.9012, 0.216], ["O", 0.1183, 0.8343, 0.7903], ["O", 0.8351, 0.2774, 0.1506], ["Al", 0.1269, 0.8274, 0.1284], ["Ta", 0.9516, 0.306, 0.5661], ["O", 0.7839, 0.7925, 0.7794], ["O", 0.1361, 0.2612, 0.5208], ["O", 0.411, 0.3537, 0.8402], ["N", 0.7276, 0.1019, 0.7683], ["O", 0.4541, 0.5711, 0.6561], ["Ta", 0.9322, 0.7074, 0.4884], ["Al", 0.4821, 0.9472, 0.49], ["O", 0.916, 0.9635, 0.8037], ["O", 0.1798, 0.4419, 0.733], ["Ta", 0.1322, 0.1172, 0.9897], ["O", 0.5413, 0.8582, 0.101], ["O", 0.6517, 0.1724, 0.314], ["O", 0.7038, 0.3017, 0.9065], ["O", 0.5183, 0.1445, 0.9598], ["Al", 0.6717, 0.1469, 0.9152], ["Al", 0.7376, 0.5762, 0.3743], ["O", 0.5721, 0.7468, 0.6186], ["Al", 0.8962, 0.7374, 0.0639], ["O", 0.2889, 0.4214, 0.0888], ["O", 0.5528, 0.725, 0.8666], ["O", 0.5383, 0.0971, 0.557], ["N", 0.8839, 0.8462, 0.4193], ["O", 0.3575, 0.0152, 0.1721], ["O", 0.169, 0.9479, 0.0235], ["O", 0.9786, 0.0981, 0.0407], ["O", 0.4143, 0.0623, 0.3907], ["O", 0.9427, 0.4488, 0.8463], ["Al", 0.5952, 0.8217, 0.2541], ["Al", 0.9542, 0.557, 0.9557], ["Al", 0.1297, 0.0923, 0.5288], ["Ta", 0.2815, 0.5866, 0.0048], ["N", 0.258, 0.3401, 0.3379], ["O", 0.1389, 0.6243, 0.2674], ["Al", 0.5022, 0.1785, 0.336], ["Ta", 0.2426, 0.6868, 0.3814], ["O", 0.9238, 0.5869, 0.1087], ["Al", 0.0673, 0.3667, 0.8103], ["O", 0.1121, 0.5155, 0.9883], ["Al", 0.6927, 0.9156, 0.0601], ["O", 0.4418, 0.9078, 0.6386], ["O", 0.3943, 0.6869, 0.308], ["O", 0.9656, 0.2932, 0.3808], ["Al", 0.3635, 0.3669, 0.2173], ["Ta", 0.7748, 0.9662, 0.3752], ["O", 0.7412, 0.0703, 0.0415], ["Al", 0.4887, 0.6101, 0.2209], ["O", 0.6325, 0.6665, 0.2648], ["N", 0.3656, 0.8814, 0.8523], ["O", 0.6351, 0.9375, 0.9065], ["O", 0.7429, 0.0216, 0.5257], ["O", 0.3503, 0.3517, 0.6009], ["O", 0.2063, 0.9781, 0.6164], ["O", 0.7953, 0.2492, 0.4976], ["Al", 0.3367, 0.9858, 0.7147], ["O", 0.5852, 0.2819, 0.659], ["O", 0.2016, 0.841, 0.2593], ["O", 0.9012, 0.5969, 0.3459], ["Al", 0.7561, 0.9445, 0.7975], ["O", 0.4234, 0.6244, 0.0817], ["Al", 0.416, 0.1319, 0.0845], ["Al", 0.9537, 0.8075, 0.7905], ["O", 0.0556, 0.4042, 0.2025], ["O", 0.6708, 0.5296, 0.7269], ["O", 0.5901, 0.8976, 0.3873], ["Ta", 0.4356, 0.7383, 0.7172], ["O", 0.775, 0.6398, 0.5203], ["O", 0.339, 0.8612, 0.4308], ["O", 0.9787, 0.8286, 0.1429], ["O", 0.8187, 0.3389, 0.6817], ["Ta", 0.1194, 0.2529, 0.3095]]}, "run_times": ["r²SCAN and HSE06 on the channel's crystal in our DFT code (4 atoms): 11 s on 16 vCPUs (Intel Xeon).", "melt and quench of the insulator on the channel with PET-MAD, 10 runs (296 atoms): 775 to 1,943 s each on 16 vCPUs (AMD EPYC, Intel Xeon).", "r²SCAN relaxation of the stack in our DFT code, 10 runs (386 atoms): 310 to 658 s each on 16 vCPUs (AMD EPYC, Intel Xeon).", "melt, quench and vibrations of the glass with PET-MAD, on its energy's gradient, 6 runs (117 atoms): 4,032 to 4,172 s each on 4 vCPUs (AMD EPYC).", "r²SCAN relaxation of the glass in our DFT code, 6 runs (117 atoms): 102 to 242 s each on 16 vCPUs (AMD EPYC, Intel Xeon).", "levels of the glass in our DFT code, once with HSE06 and twice with dielectric-dependent PBE0, 6 runs (117 atoms): 168 to 383 s each on 16 vCPUs (AMD EPYC, Intel Xeon)."]}